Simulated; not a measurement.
{"material": "I4/mmm TiAl₃(001) on R-3m Sb(0001)", "family": "joints between two conductors", "design": {"substrate": "Sb", "film": "TiAl3", "fit": 1}, "method": "One abrupt interface between two stoichiometric slabs in vacuum, at 0 K, with the film strained to the substrate. Indices are on the axes of each space group's standard setting. Each crystal was relaxed beforehand in r²SCAN+rVV10 in VASP. The learned potential PET-MAD ranked its faces and endings, and with D3 chose the arrangement, and but for magnetic metals and some other magnets set the film's thinning and inner displacements and each slab's far face, which DFT holds as they are. r²SCAN+rVV10 in our DFT code (PAW, 480 eV, dipole correction) relaxed up to 6 Å on each side of the interface, and the same atoms of each slab alone, for up to three pairs of endings. The values are those of the pair with the highest work of separation less the cost of its two cuts, which is the potential's less what the bare slabs gain in DFT.", "check_against_measurements": {"summary": "The works were compared with published values for 30 pairs. The 6 pairs of solid elements, whose values rest on estimated surface energies, were 0.27 J/m² off (root mean square), but the 24 of a metal on a carbide, nitride or boride, mostly measured as liquid drops and then raised by 28% (the median by which the solid metals' calculated surface energies exceed their liquids' measured surface tensions), were 1.3 J/m² too high on average, and their differences hardly beat predicting none (1.15 against 1.26 J/m²). The work functions of 41 faces, nearly all of elements, were 0.31 eV off, and 0.11 eV too low on average. Works between other compounds, and the distance, are unchecked. About a fifth of the library was added after this comparison: most of its magnets, ordered alloys and semimetals, every crystal of over 24 atoms, and those with Pr, Nd or a noble gas.", "properties": {"work of separation": {"bar": "missed, with an error in a change of 1.18 J/m², against a bar of 0.45 and 1.44 for predicting no change", "least_change_taken_as_resolved": "1.45 J/m²"}, "contact potential": {"bar": "missed, with an error in a change of 0.41 eV, against a bar of 0.30 and 0.82 for predicting no change", "least_change_taken_as_resolved": "0.45 eV"}}}, "warnings": ["Nothing tests how far the two crystals would react in time, or whether this interface could be grown. Other faces, endings or oxygen contents can give very different values."], "caution": "Some of these results are doubtful; see the notes after them.", "substrate": {"formula": "Sb", "space_group": "R-3m", "lattice_lengths_A": [4.33, 4.33, 11.337], "face": "(0001)", "cells_in_the_ending": 1, "outer_planes_before_relaxing": "Sb, Sb at 1.5 Å", "bare_work_function_eV": 4.26}, "film": {"formula": "TiAl3", "space_group": "I4/mmm", "lattice_lengths_A": [3.816, 3.816, 8.548], "face": "(001)", "cells_in_the_ending": 1, "outer_planes_before_relaxing": "TiAl, Al₂ at 2.1 Å", "on_the_relaxed_bare_face": "each element's outermost atom lies at a depth of 0.0 Å for Al and 0.1 Å for Ti", "note": "The lattice lengths are the unstrained crystal's, and the bare levels the strained film's.", "bare_work_function_eV": 4.41}, "fit": "8 cells of TiAl₃(001) on 7 of Sb(0001), with [010] along [10-10], in 113.6 Å² and 152 atoms; the film is strained by −0.7% and −1.7% in the plane and +0.5% along its normal", "values": {"work_of_separation_J_per_m2": 1.64, "shortest_distance_across_A": 2.72, "contact_potential_eV": 0.15}, "standard_errors": {}, "definitions": {"work_of_separation_J_per_m2": "The energy to part the interface into two relaxed slabs, with the film still strained.", "shortest_distance_across_A": "The shortest distance between an atom of the substrate and one of the film.", "contact_potential_eV": "The film's work function less the substrate's, on the bare faces that join."}, "search": ["the learned potential PET-MAD, with D3's dispersion, relaxed 32 placings of 2 pairs of endings, and has a work of separation of 1.70 J/m² for this one", "Sb ends, before relaxing and in one cell of its face, in Sb, Sb at 1.5 Å", "TiAl₃ ends, before relaxing and in one cell of its face, in TiAl, Al₂ at 2.1 Å"], "other_endings": ["in the same DFT with TiAl₃ ending in Al₂, TiAl at 2.1 Å, which ranks 0.79 J/m² behind: contact potential −0.06 eV and work of separation 0.88 J/m², with a bare work function of 4.20 eV for TiAl₃ and Al–Sb nearest across (its joined cell's furthest atom, of Sb, moved 0.42 Å)"], "bonding": "shortest distance across 2.72 Å (Ti–Sb, the film's atom first); contacts within 1.17 times their covalent radii and 0.7 Å of both atoms' shortest: Ti–Sb 12.3 per nm² at 2.72–3.20 Å, Al–Sb 6.2 per nm² at 2.88–3.02 Å", "structure": {"cell_A": [[0.0, 7.499, 0.0], [-15.154, -3.75, 0.0], [0.0, 0.0, 40.32]], "symbols": "Sb Sb Sb Sb Sb Sb Sb Sb Sb Sb Sb Sb Sb Sb Sb Sb Sb Sb Sb Sb Sb Sb Sb Sb Sb Sb Sb Sb Sb Sb Sb Sb Sb Sb Sb Sb Sb Sb Sb Sb Sb Sb Sb Sb Sb Sb Sb Sb Sb Sb Sb Sb Sb Sb Sb Sb Al Al Ti Al Al Al Ti Al Al Al Ti Al Al Al Ti Al Al Al Ti Al Al Al Ti Al Al Al Ti Al Al Al Ti Al Al Al Ti Al Al Al Ti Al Al Al Ti Al Al Al Ti Al Al Al Ti Al Al Al Ti Al Al Al Ti Al Al Al Ti Al Al Al Ti Al Al Al Ti Al Al Al Ti Al Al Al Ti Al Al Al Ti Al Al Al Ti Al Al Al Ti Al Al Al Ti Al", "substrate_atoms": 56, "positions_from_the_learned_potential_A": [[-12.99, 0.01, 7.19], [-10.82, 1.25, 8.69], [-12.98, 2.5, 11.01], [-10.82, 3.75, 12.5], [-10.82, 1.25, 14.76], [-13.01, 2.49, 16.28], [-12.9, -0.06, 18.41], [-10.74, 1.2, 19.95], [-8.66, 0.01, 7.19], [-6.49, 1.25, 8.69], [-8.65, 2.5, 11.01], [-6.49, 3.75, 12.5], [-6.49, 1.25, 14.76], [-8.69, 2.5, 16.28], [-8.61, -0.06, 18.37], [-6.41, 0.12, 20.33], [-10.82, 3.75, 7.19], [-8.66, 5.0, 8.69], [-10.82, -1.25, 11.01], [-8.66, -0.0, 12.5], [-8.66, 5.0, 14.76], [-10.81, -1.25, 16.29], [-10.91, 3.68, 18.39], [-8.98, 5.08, 20.05], [-4.33, 0.01, 7.19], [-2.16, 1.25, 8.69], [-4.32, 2.5, 11.01], [-2.16, 3.75, 12.5], [-2.16, 1.25, 14.76], [-4.33, 2.5, 16.28], [-4.32, 0.04, 18.3], [-2.22, 0.12, 20.33], [-6.49, 3.75, 7.19], [-4.33, 5.0, 8.69], [-6.49, -1.25, 11.01], [-4.33, -0.0, 12.5], [-4.33, 5.0, 14.76], [-6.49, -1.25, 16.27], [-6.6, 3.33, 20.07], [-4.32, 5.16, 20.06], [-15.15, -3.74, 7.19], [-12.99, -2.49, 8.69], [-15.15, -1.25, 11.01], [-12.99, -0.0, 12.5], [-12.99, -2.5, 14.76], [-15.12, -1.25, 16.28], [-0.03, 7.46, 18.36], [-13.07, -2.56, 19.94], [-2.16, 3.75, 7.19], [-15.15, 1.25, 8.69], [-2.16, 6.25, 11.01], [-0.0, 7.5, 12.5], [-15.15, 1.25, 14.76], [-2.18, 6.25, 16.27], [-2.04, 3.33, 20.07], [-14.84, 1.36, 20.07], [-0.51, 1.77, 33.13], [-2.4, -0.11, 33.13], [-2.4, 1.76, 31.07], [-0.5, -0.11, 31.01], [-2.4, -0.11, 28.91], [-0.5, 1.77, 28.91], [-0.51, -0.11, 26.78], [-2.4, 1.76, 26.78], [-0.48, 1.77, 24.66], [-2.39, -0.1, 24.61], [-13.72, 1.77, 22.55], [-0.44, 7.39, 22.61], [-0.51, 5.52, 33.13], [-2.4, 3.64, 33.13], [-2.4, 5.51, 31.07], [-0.5, 3.64, 31.01], [-2.4, 3.64, 28.91], [-0.5, 5.52, 28.91], [-0.51, 3.64, 26.77], [-2.4, 5.52, 26.77], [-0.49, 5.52, 24.64], [-2.39, 3.65, 24.61], [-13.71, -1.99, 22.55], [-0.45, 3.65, 22.58], [-4.29, 1.77, 33.13], [-6.19, -0.11, 33.13], [-6.18, 1.76, 31.07], [-4.29, -0.11, 31.01], [-6.19, -0.11, 28.91], [-4.29, 1.77, 28.91], [-4.29, -0.11, 26.75], [-6.18, 1.76, 26.78], [-4.29, 1.76, 24.65], [-6.2, -0.1, 24.62], [-2.42, 5.51, 22.37], [-4.3, -0.03, 22.56], [-4.29, 5.52, 33.13], [-6.19, 3.64, 33.13], [-6.18, 5.51, 31.07], [-4.29, 3.64, 31.01], [-6.19, 3.64, 28.91], [-4.29, 5.52, 28.91], [-4.29, 3.65, 26.75], [-6.18, 5.52, 26.77], [-4.29, 5.53, 24.6], [-6.2, 3.65, 24.62], [-2.32, 1.8, 22.48], [-4.29, 3.58, 22.62], [-8.08, 1.77, 33.13], [-9.97, -0.11, 33.13], [-9.97, 1.76, 31.07], [-8.08, -0.11, 31.01], [-9.97, -0.11, 28.91], [-8.08, 1.77, 28.91], [-8.07, -0.11, 26.78], [-9.97, 1.77, 26.8], [-8.1, 1.77, 24.66], [-9.99, -0.11, 24.69], [-6.16, 5.51, 22.37], [-8.14, -0.11, 22.63], [-8.08, -1.98, 33.13], [-9.97, 3.64, 33.13], [-9.97, -1.99, 31.07], [-8.08, 3.64, 31.01], [-9.97, 3.64, 28.91], [-8.08, -1.98, 28.91], [-8.07, 3.64, 26.78], [-9.97, -1.99, 26.8], [-8.09, -1.98, 24.65], [-9.99, 3.64, 24.68], [-6.26, 1.8, 22.48], [-8.13, 3.65, 22.58], [-11.87, 1.77, 33.13], [-13.76, -0.11, 33.13], [-13.76, 1.76, 31.07], [-11.87, -0.11, 31.01], [-13.76, -0.11, 28.91], [-11.87, 1.77, 28.91], [-11.87, -0.11, 26.81], [-13.76, 1.77, 26.8], [-11.86, 1.77, 24.69], [-13.75, -0.1, 24.68], [-10.01, -1.98, 22.56], [-11.87, -0.11, 22.6], [-11.87, -1.98, 33.13], [-13.76, 3.64, 33.13], [-13.76, -1.99, 31.07], [-11.87, 3.64, 31.01], [-13.76, 3.64, 28.91], [-11.87, -1.98, 28.91], [-11.87, 3.64, 26.81], [-13.77, -1.98, 26.8], [-11.87, -1.99, 24.69], [-13.75, 3.64, 24.68], [-10.02, 1.76, 22.55], [-11.86, 3.65, 22.6]], "relaxed_positions_A": [[-12.99, 0.01, 7.19], [-10.82, 1.25, 8.69], [-12.98, 2.5, 11.01], [-10.82, 3.75, 12.5], [-10.82, 1.25, 14.76], [-13.0, 2.48, 16.31], [-12.87, -0.03, 18.42], [-10.74, 1.23, 19.98], [-8.66, 0.01, 7.19], [-6.49, 1.25, 8.69], [-8.65, 2.5, 11.01], [-6.49, 3.75, 12.5], [-6.49, 1.25, 14.76], [-8.67, 2.51, 16.28], [-8.64, -0.09, 18.4], [-6.42, 0.1, 20.37], [-10.82, 3.75, 7.19], [-8.66, 5.0, 8.69], [-10.82, -1.25, 11.01], [-8.66, 0.0, 12.5], [-8.66, 5.0, 14.76], [-10.81, -1.27, 16.32], [-10.94, 3.72, 18.42], [-8.99, 5.08, 20.13], [-4.33, 0.01, 7.19], [-2.16, 1.25, 8.69], [-4.32, 2.5, 11.01], [-2.16, 3.75, 12.5], [-2.16, 1.25, 14.76], [-4.33, 2.52, 16.27], [-4.32, 0.02, 18.34], [-2.21, 0.1, 20.37], [-6.49, 3.75, 7.19], [-4.33, 5.0, 8.69], [-6.49, -1.25, 11.01], [-4.33, 0.0, 12.5], [-4.33, 5.0, 14.76], [-6.49, -1.27, 16.3], [-6.6, 3.31, 20.09], [-4.31, 5.19, 20.1], [-15.15, -3.74, 7.19], [-12.99, -2.49, 8.69], [-15.15, -1.25, 11.01], [-12.99, 0.0, 12.5], [-12.99, -2.5, 14.76], [-15.14, -1.24, 16.29], [-0.02, 7.42, 18.4], [-13.06, -2.51, 19.98], [-2.16, 3.75, 7.19], [-15.15, 1.25, 8.69], [-2.16, 6.25, 11.01], [0.0, 7.5, 12.5], [-15.15, 1.25, 14.76], [-2.17, 6.23, 16.3], [-2.01, 3.31, 20.1], [-14.8, 1.36, 20.14], [-0.51, 1.77, 33.18], [-2.41, -0.11, 33.18], [-2.4, 1.76, 31.12], [-0.51, -0.11, 31.07], [-2.41, -0.11, 28.97], [-0.51, 1.77, 28.96], [-0.52, -0.11, 26.83], [-2.41, 1.77, 26.82], [-0.5, 1.76, 24.7], [-2.39, -0.11, 24.65], [-13.73, 1.76, 22.61], [-0.44, 7.38, 22.64], [-0.51, 5.52, 33.18], [-2.41, 3.64, 33.18], [-2.4, 5.51, 31.12], [-0.51, 3.64, 31.07], [-2.41, 3.64, 28.97], [-0.51, 5.52, 28.96], [-0.52, 3.64, 26.83], [-2.41, 5.52, 26.8], [-0.5, 5.51, 24.69], [-2.4, 3.64, 24.66], [-13.71, -2.01, 22.59], [-0.43, 3.63, 22.62], [-4.3, 1.77, 33.18], [-6.19, -0.11, 33.18], [-6.19, 1.76, 31.12], [-4.3, -0.11, 31.07], [-6.19, -0.11, 28.97], [-4.3, 1.77, 28.96], [-4.3, -0.11, 26.8], [-6.19, 1.76, 26.82], [-4.3, 1.76, 24.69], [-6.21, -0.11, 24.65], [-2.44, 5.49, 22.37], [-4.3, -0.03, 22.6], [-4.3, 5.52, 33.18], [-6.19, 3.64, 33.18], [-6.19, 5.51, 31.12], [-4.3, 3.64, 31.07], [-6.19, 3.64, 28.97], [-4.3, 5.52, 28.96], [-4.3, 3.64, 26.8], [-6.19, 5.52, 26.8], [-4.3, 5.53, 24.64], [-6.21, 3.64, 24.66], [-2.33, 1.8, 22.5], [-4.3, 3.56, 22.64], [-8.09, 1.77, 33.18], [-9.98, -0.11, 33.18], [-9.98, 1.76, 31.12], [-8.09, -0.11, 31.07], [-9.98, -0.11, 28.97], [-8.09, 1.77, 28.96], [-8.07, -0.11, 26.83], [-9.97, 1.76, 26.83], [-8.1, 1.76, 24.7], [-10.0, -0.12, 24.73], [-6.17, 5.5, 22.38], [-8.16, -0.13, 22.65], [-8.09, -1.98, 33.18], [-9.98, 3.64, 33.18], [-9.98, -1.99, 31.12], [-8.09, 3.64, 31.07], [-9.98, 3.64, 28.97], [-8.09, -1.98, 28.96], [-8.08, 3.64, 26.83], [-9.98, -1.98, 26.84], [-8.1, -1.99, 24.69], [-10.0, 3.64, 24.72], [-6.28, 1.8, 22.5], [-8.17, 3.63, 22.62], [-11.88, 1.77, 33.18], [-13.77, -0.11, 33.18], [-13.77, 1.76, 31.12], [-11.88, -0.11, 31.07], [-13.77, -0.11, 28.97], [-11.88, 1.77, 28.96], [-11.88, -0.11, 26.86], [-13.78, 1.77, 26.84], [-11.87, 1.76, 24.73], [-13.75, -0.11, 24.73], [-10.02, -1.99, 22.61], [-11.89, -0.14, 22.56], [-11.88, -1.98, 33.18], [-13.77, 3.64, 33.18], [-13.77, -1.99, 31.12], [-11.88, 3.64, 31.07], [-13.77, 3.64, 28.97], [-11.88, -1.98, 28.96], [-11.87, 3.64, 26.85], [-13.78, -1.99, 26.84], [-11.88, -1.99, 24.73], [-13.75, 3.63, 24.73], [-10.05, 1.74, 22.59], [-11.86, 3.62, 22.56]], "largest_force_eV_per_A": 0.021}, "notes_on_the_results": {"warnings": ["Sb has few states at its Fermi level, which its faces, strain or doping can therefore move, and it's calculated without spin–orbit coupling.", "The joined cell has rearranged, moving an atom of Sb in Sb by 1.6 Å, and another search could end elsewhere."]}, "run_times": ["structure search with the learned potential PET-MAD and D3 (152 atoms): 133 s on 16 vCPUs (Intel Xeon).", "r²SCAN+rVV10 relaxation of a slab in our DFT code, 5 runs (56 to 152 atoms): 68 to 1,098 s each on 16 vCPUs (Intel Xeon).", "r²SCAN+rVV10 single point of a slab in our DFT code, 2 runs (152 atoms): 280 to 364 s each on 60 vCPUs (Intel Xeon).", "r²SCAN+rVV10 single point of a slab in our DFT code, 3 runs (56 to 96 atoms): 92 to 181 s each on 16 vCPUs (Intel Xeon)."]}